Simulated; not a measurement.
{"formula": "Sr2InTaO6", "space_group": "P2_1/c", "property": "dielectric response", "method": {"name": "r²SCAN perturbation theory, at 0 K", "program": "dft", "known_error": "In our tests against measurements, in r²SCAN, electronic permittivities under 5, in transition metals' compounds, were typically 10% off (4 crystals), and static ones from 20 to 40 were 16% off (20, mostly measured at room temperature)."}, "notes": ["The indices and the reflectance, at normal incidence, hold well below the gap and above the vibrations, and the polarisability is by Clausius and Mossotti's relation. A single permittivity is a mean over directions, and the single index and the reflectance follow from the mean electronic permittivity. The principal indices are listed lowest first, and the birefringence is their spread.", "Tensors have x along a and y in the plane of a and b, and a Born tensor is that of the atom at its site's listed position, with a row for each direction of the field. An element's sites are numbered in the structure's order.", "The listed frequencies are harmonic, at Γ and transverse, with each degenerate set given once. Stability away from Γ wasn't calculated.", "The values leave out spin–orbit coupling.", "The remaining notes are on the crystal's structure and ground state.", "In a wide-gap oxide of Ti, V, Nb, Ta, Mo or W, the gap in r²SCAN is typically 0 to 15% below the measured edge of absorption, by our tests."], "values": {"static_permittivity": 22.3, "electronic_permittivity": 4.12, "ionic_permittivity": 18.1, "refractive_index": 2.03, "principal_refractive_indices": [2.026, 2.028, 2.035], "birefringence": 0.009, "reflectance_below_the_gap": 0.115, "electronic_polarisability_Å3_per_formula_unit": 16.3, "static_permittivity_tensor": [[20.3, 0, -0.3], [0, 23.4, 0], [-0.3, 0, 23.0]], "electronic_permittivity_tensor": [[4.14, 0, -0.01], [0, 4.11, 0], [-0.01, 0, 4.11]], "born_charges_e": [{"site": "Sr", "mean": 2.5, "tensor": [[2.55, -0.12, -0.05], [-0.13, 2.48, 0.03], [0.04, 0.07, 2.47]]}, {"site": "In", "mean": 3.94, "tensor": [[3.93, -0.21, 0.32], [0.18, 3.94, 0.02], [-0.27, 0.07, 3.94]]}, {"site": "Ta", "mean": 6.49, "tensor": [[6.52, -0.22, -0.32], [0.1, 6.46, -0.08], [0.19, -0.09, 6.5]]}, {"site": "O1", "mean": -2.57, "tensor": [[-1.95, -0.02, -0.31], [-0.07, -1.77, 0.09], [-0.36, 0.11, -4.0]]}, {"site": "O2", "mean": -2.57, "tensor": [[-3.14, 1.05, 0.18], [1.09, -2.72, -0.15], [0.18, -0.08, -1.84]]}, {"site": "O3", "mean": -2.58, "tensor": [[-2.69, -1.08, 0.18], [-1.07, -3.19, 0.26], [0.18, 0.22, -1.85]]}], "infrared_active_frequencies_cm-1": [87, 93, 103, 107, 119, 124, 133, 139, 147, 186, 203, 210, 210, 211, 216, 237, 242, 245, 253, 267, 291, 296, 304, 317, 355, 370, 438, 562, 570, 574, 580, 581, 588], "permittivity_that_each_adds": [0.02, 0.19, 0.44, 0.48, 0.12, 0.11, 1.75, 1.38, 0.79, 0.6, 0.72, 1.36, 1.7, 1.08, 0.2, 0.03, 0.46, 0.01, 0.46, 1.93, 1.17, 0.02, 1.24, 0.53, 0.01, 0.01, 0.02, 0.01, 0.35, 0.11, 0.02, 0.45, 0.4], "other_optical_frequencies_cm-1": [96, 110, 115, 130, 134, 138, 146, 164, 171, 228, 252, 277, 340, 368, 403, 416, 422, 448, 560, 561, 566, 725, 794, 813], "highest_polar_longitudinal_frequency_cm-1": 726}, "structure": {"cell": {"a": 5.735, "b": 5.766, "c": 9.933, "beta": 125.19}, "sites": [["Sr", "4e", 0.2555, 0.0292, 0.7496], ["In", "2a", 0, 0, 0], ["Ta", "2d", 0.5, 0, 0.5], ["O", "4e", 0.1913, 0.0158, 0.2606], ["O", "4e", 0.2623, 0.7064, 0.0352], ["O", "4e", 0.3327, 0.2264, 0.0375]], "relaxed_in": "r²SCAN", "starting_structure": "a measured one from the Crystallography Open Database"}, "ground_state": {"method": "r²SCAN", "program": "dft", "energy_above_hull_meV_per_atom": 0, "magnetic_order": "none"}, "notes_on_the_results": {"notes": ["Of the 18.1 that the ions add to the mean permittivity, 1.93 comes from the vibration at 267 cm⁻¹ (kinetic energy 56% O and 35% Ta), 1.75 from that at 133 cm⁻¹ (63% Sr, 14% Ta and 14% O) and 1.70 from that at 210 cm⁻¹ (57% In, 31% O and 11% Ta). The lowest vibration that adds 0.1 or more is at 93 cm⁻¹ (55% Sr and 39% Ta), and adds 0.19. The polar vibrations' mean frequency, weighted by what each adds and taken over inverse squares, is 183 cm⁻¹.", "The lowest optical vibration's kinetic energy is 41% Sr, 38% Ta and 12% O, and the highest one's 100% O.", "The structure's symmetry forbids piezoelectricity."]}, "run_times": {"this_property": ["r²SCAN DFPT Γ-point phonons, permittivity and Born charges with their ground state (20 atoms, 36 k-points, further k-points of its own for the field's response): 56 s on 16 vCPUs (AMD EPYC)."]}}